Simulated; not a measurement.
{"formula": "RbVF4", "space_group": "Cmmm", "property": "electric field gradients and quadrupole couplings", "method": {"name": "r²SCAN+U (U = 1 eV on V)", "program": "dft", "known_error": "In our tests on 74 crystals, none a known magnet or with a U, 83 quadrupole couplings lay typically 10% from the measured ones, but small ones can be far off, and in four salts with nearly degenerate d orbitals Fe's Mössbauer splittings were mostly 1.6 to 3 times too large."}, "notes": ["The gradients are for atoms at rest. Vzz is the tensor's principal value of largest size. A coupling is the size of eQVzz/h, for the isotope's tabulated quadrupole moment Q (Stone, IAEA, INDC(NDS)-0833, 2021). A site's number counts its element's sites in the structure's order.", "The gradients are those of the magnetic state, whose order, uneven filling of the orbitals or slight distortion can give a site a gradient or an asymmetry that the structure's symmetry forbids. Where it makes a site's atoms differ, the largest is given. An NQR line leaves out the hyperfine field of that order, which would split it.", "The remaining notes are on the crystal's structure and ground state.", "In our tests on five chlorides and bromides, the gap in r²SCAN with a U was up to 1.5 eV too narrow. We have tested no fluoride, whose gap may be several eV too narrow.", "r²SCAN+U can choose the wrong magnetic order, or give one to a crystal that really has none.", "With a U, an order of the d orbitals can distort a crystal far more than it really does."], "caution": "Some of these results are doubtful; see the notes after them.", "values": {"sites": {"Rb": {"Vzz_1e21_V_per_m2": 1.6, "asymmetry": 0.04, "isotope": "87Rb", "quadrupole_coupling_size_MHz": 5.15, "highest_NQR_line_MHz": 2.58}, "V": {"Vzz_1e21_V_per_m2": -6.97, "asymmetry": 0.88, "Vzz_axis": "along b", "isotope": "51V", "quadrupole_coupling_size_MHz": 8.77, "highest_NQR_line_MHz": 1.72}, "F1": {"Vzz_1e21_V_per_m2": 10.5, "asymmetry": 0.19}, "F2": {"Vzz_1e21_V_per_m2": 4.2, "asymmetry": 0.99}}}, "structure": {"cell": {"a": 5.5, "b": 5.529, "c": 6.426}, "sites": [["Rb", "2a", 0, 0, 0], ["V", "2c", 0.5, 0, 0.5], ["F", "4f", 0.25, 0.25, 0.5], ["F", "4l", 0, 0.5, 0.2054]], "relaxed_in": "r²SCAN+U (U = 1 eV on V)", "starting_structure": "a calculated one from the Materials Cloud three-dimensional crystals database, as copied in the data set Massive Atomic Diversity"}, "ground_state": {"method": "r²SCAN+U", "program": "dft", "energy_above_hull_meV_per_atom": 28, "magnetic_order": "antiferromagnetic"}, "notes_on_the_results": {"notes": ["By Löwdin's projections, V's d orbitals hold 3.08 electrons, and dxy + dx²−y² − (dxz + dyz)/2 − dz² is −0.56, with z along the axis of Vzz. These counts move charge from anions to cations, so they compare only between sites with like neighbours, and to about 0.03 electron. A positive imbalance makes Vzz more positive, but uneven p orbitals, which aren't counted, often outweigh it.", "Where the asymmetry is near 1, Vzz's sign and axis say little.", "The remaining notes are on the crystal's structure and ground state.", "The crystal's structure is within 0.1 Å of space group P4/mmm.", "The crystal's relaxation began in space group P4/mmm with 6 atoms in the primitive cell, and didn't keep that symmetry.", "The crystal lies 28 meV per atom above another structure of this formula, one built by analogy with a form of RbMnF₄, in space group Pbcm.", "The electrons with a U may settle in several states, and this is the lowest that a search found in this cell."]}, "run_times": {"this_property": ["r²SCAN+U single point with electric field gradients (12 atoms, 200 k-points, spin-polarised): 45 s on 4 vCPUs (AMD EPYC).", "r²SCAN+U single point (12 atoms, 200 k-points, spin-polarised): 55 s on 4 vCPUs (AMD EPYC).", "Together these used 6.7 vCPU-minutes."]}}